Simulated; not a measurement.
{"formula": "V12CrAl3", "space_group": "Pmmm", "property": "magnetic ground state among collinear orders", "method": {"name": "r²SCAN", "program": "dft", "known_error": "On metals of V to Ni other than oxides and halides in our tests, it told rightly whether a magnet has a net moment or is an antiferromagnet in 82 of 96, made strong magnets' net moments 14% too large on average, and gave moments to 13 of 22 that have no magnetic order. Its competing phases and elements may have used any of our builds. Put on one zero, their energies agreed within 0.13 meV per atom in nine of ten, but about one magnetic run in fifty ended in another state."}, "notes": ["The moments are spins alone, and a site's is that within a sphere whose radius is about 0.4 of its atom's shortest bond.", "A label such as V1 counts that element's sites, in the structure's order.", "Moments that are too large can reverse the polarisation's sign, as they do in iron.", "r²SCAN puts the magnetic metals Cr, Fe and Co too low in energy beside many of their compounds, so one that has been made can seem unstable, most of all where that element is among its competing phases.", "In our tests r²SCAN made most magnetic metals' net moments too large, a few by over half. A weak moment can be several times too large, and even a large one may not be real."], "caution": "Some of these results are doubtful; see the notes after them.", "structure": {"cell": {"a": 4.774, "b": 4.784, "c": 9.491}, "sites": [["V", "2i", 0.2567, 0, 0], ["V", "2j", 0.2545, 0, 0.5], ["V", "2r", 0, 0.5, 0.1218], ["V", "2r", 0, 0.5, 0.3767], ["V", "4v", 0.5, 0.2555, 0.2448], ["Cr", "1f", 0.5, 0.5, 0], ["Al", "1h", 0.5, 0.5, 0.5], ["Al", "2q", 0, 0, 0.25]], "relaxed_in": "r²SCAN", "starting_structure": "a calculated one from the Alexandria database"}, "values": {"magnetic_order": "ferrimagnetic", "kind_of_order_is_decided_in_this_method": true, "net_moment_μB_per_formula_unit": 4.15, "magnetisation_T": 0.22, "site_moments_μB": {"V1": 0.25, "V2": 0.52, "V3": 0.47, "V4": 0.14, "V5": 0.42, "Cr": -1.81}, "spin_polarisation_at_fermi_level_percent": -10, "list_of_orders": [{"order": "parallel spins on Cr with V3 and V5 opposed (0.3 μB on only half of the V)", "energy_meV_per_magnetic_atom": -22}, {"order": "parallel spins on Cr with V2, V3 and V5 opposed (0.3 μB on only half of the V)", "energy_meV_per_magnetic_atom": -22}, {"order": "spins opposed in all of the V3–V3 pairs at 2.26 Å (0.3 to 0.6 μB on V and no moment on Cr)", "energy_meV_per_magnetic_atom": -3.3}, {"order": "no moments", "energy_meV_per_magnetic_atom": 0}]}, "ground_state": {"method": "r²SCAN", "program": "dft", "energy_above_hull_meV_per_atom": 78}, "notes_on_the_results": {"notes": ["By their coarse meshes of k-points, the list's energies can be several meV off.", "The polarisation is averaged over about 0.1 eV, and is negative since it favours the minority spin.", "Spins are parallel out to 5.37 Å, and opposed in all of the Cr–V2 pairs at 5.44 Å and in all at 6.42 Å. That leaves out the V atoms with smaller moments.", "This is the lowest state found from 27 collinear starts. The list's distances and energies, per magnetic atom, are from rougher runs with fewer k-points, on the structure relaxed from parallel spins. With the two compared states relaxed and with the full k-points, the best other state whose large spins aren't parallel, which has no moments, lies 37 meV per magnetic atom higher. The atoms that count as magnetic here are 1/6 of the V and all of the Cr."]}}